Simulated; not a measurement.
{"formula": "CaLaCu4", "space_group": "Immm", "property": "phonon-limited electrical resistivity", "method": {"name": "Harmonic phonons and their coupling to the electrons by linear response in r²SCAN, without spin–orbit coupling, and then the Boltzmann equation, whose result our own script scales to the converged plasma energy", "program": "dft", "known_error": "In our tests it gave 0.35 to 1.6 times the measured resistivities of 37 compounds, and typically 0.85 times."}, "notes": ["The mesh of phonons stands for a supercell 11 Å wide. The electrons' smearing of 0.4 eV, with which the phonons were calculated, can hide a weak charge-density wave. For the sums over the Fermi surface, the phonons and their coupling were interpolated onto a much denser mesh.", "The resistivity that is given without an axis is the inverse of the conductivity's mean over directions, the mean free path is a mean too, and the plasma energy a root mean square.", "In our tests on 20 superconductors, λ in r²SCAN was typically 1.5 times the value inferred from experiment."], "caution": "Some of these results are doubtful; see the notes after them.", "values": {"resistivity_300K_microohm_cm": 27, "resistivity_by_axis_300K_microohm_cm": {"a": 21, "b": 25, "c": 40}, "resistivity_rise_300K_percent_per_K": 0.35, "resistivity_77K_microohm_cm": 5.4, "resistivity_of_8nm_wire_along_best_of_three_axes_300K_microohm_cm": 31, "current_weighted_mean_free_path_300K_nm": 5.7, "drude_lifetime_300K_fs": 9.4, "electronic_thermal_conductivity_by_wiedemann_franz_300K_W_per_m_K": 28, "plasma_energy_eV": 4.4, "plasma_energy_by_axis_eV": {"a": 5.0, "b": 4.6, "c": 3.6}, "root_mean_square_fermi_speed_1e6_m_per_s": 0.49, "states_of_both_spins_at_fermi_level_per_eV_per_atom": 0.62, "electron_phonon_coupling_lambda": 0.46, "transport_electron_phonon_coupling": 0.45, "phonon_energy_below_which_half_of_the_transport_coupling_lies_meV": 10, "phonon_energy_below_which_half_of_the_resistivity_at_77K_lies_meV": 9.4}, "structure": {"cell": {"a": 4.227, "b": 7.296, "c": 7.801}, "sites": [["Ca", "2a", 0, 0, 0], ["La", "2c", 0.5, 0.5, 0], ["Cu", "8l", 0, 0.3332, 0.249]], "relaxed_in": "r²SCAN", "starting_structure": "a calculated one from the Alexandria database"}, "ground_state": {"method": "r²SCAN", "program": "dft", "energy_above_hull_meV_per_atom": 16, "magnetic_order": "none"}, "notes_on_the_results": {"notes": ["In μΩ cm, the resistivity is 1207 times the transport coupling, λ_tr, over the square of the plasma energy in eV, times 0.98 for how fully 300 K excites the phonons, and times 0.98 for the rest: the current favours the states that scatter least, and the bands change within kT of the Fermi level. The rise with temperature and the value at 77 K are by Ziman's formula, which at 77 K lay 10 to 80% above the full Boltzmann equation in our tests.", "The wire is a square one along a, the best of three directions at right angles, whose walls scatter every electron diffusely. Wires in other directions may differ: in our two tests on cubic metals, they gave up to 7% more in NiAl, and about twice as much in ReO₃.", "The mean free path isn't scaled to the converged plasma energy, and its convergence with the mesh for the Fermi surface wasn't checked. With an eighth of the points on the mesh for the Fermi surface, the resistivity comes out within 1%, and the wire's differs by under 1%. The full mesh's density of states is within 3% of the converged one. The phonons' own mesh wasn't refined. At q = (0, 0.5, 0.5) and q = (0.5, 0, 0.5) in the reciprocal axes of the cell that is given, where a distortion would double the primitive cell, the phonons are merely interpolated, so an instability there could be missed."]}, "run_times": {"this_property": ["r²SCAN single point, 2 runs (6 atoms): 11 s (96 k-points) and 16 s (768 k-points) on 4 vCPUs (Intel Xeon).", "r²SCAN relaxation (6 atoms, 320 k-points, 4 steps): 15 s on 4 vCPUs (Intel Xeon 6975P-C).", "r²SCAN DFPT electron–phonon coupling with its ground state, Boltzmann resistivity and Eliashberg equations (6 atoms, 432 k-points, 16-point q-mesh, 8,192-point fine k- and q-mesh): 32 min on 60 vCPUs (Intel Xeon).", "Together these used 33 vCPU-hours."]}}